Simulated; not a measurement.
{"formula": "AuSb(PO4)2", "space_group": "C2/m", "property": "large polarons", "method": {"name": "r²SCAN, by Fröhlich's model and Feynman's solution of it, from the band masses, the Born charges and the vibrations at Γ", "program": "dft", "known_error": "In our tests on six simple semiconductors and halides, the electrons' coupling lay within 20% of the value that follows from measurements in five (listed by Devreese, arXiv:cond-mat/0004497) and was half of it in CuCl (whose measured phonon we took from memory), and holes, edges of d or f bands and compounds of Pb, Bi or Po weren't tested."}, "notes": ["Spin–orbit coupling is left out. Where an edge is made of the levels of Au or Sb, other than s levels, it can change that carrier's mass severalfold, and the other values change with the mass.", "Masses are in electron masses, at the polar phonons' energy from each band edge, and α is the Fröhlich coupling. The model leaves out short-range forces, which can trap a carrier whatever its α.", "Here k is in the reciprocal vectors of the cell that is given.", "The remaining notes are on the crystal's structure and ground state.", "In our tests on compounds of Rh, Ir, Pd, Pt or Au with oxygen or a halogen, the gap in r²SCAN was typically 30 to 50% narrower than HSE06's, which may itself be too wide.", "With spin–orbit coupling a gap in r²SCAN is usually too narrow, so it needn't be nearer the real one than the gap without."], "caution": "Some of these results are doubtful; see the notes after them.", "structure": {"cell": {"a": 8.319, "b": 5.212, "c": 8.458, "beta": 100.99}, "sites": [["Au", "2a", 0, 0, 0], ["Sb", "2c", 0, 0, 0.5], ["P", "4i", 0.3169, 0, 0.3076], ["O", "4i", 0.2174, 0, 0.4446], ["O", "4i", 0.2245, 0, 0.1393], ["O", "8j", 0.0688, 0.2614, 0.6654]], "relaxed_in": "r²SCAN", "starting_structure": "a calculated one from the Alexandria database"}, "values": {"electron_frohlich_coupling": null, "electron_polaron_binding_meV": null, "electron_polaron_mass_m_e": null, "hole_frohlich_coupling": null, "hole_polaron_binding_meV": null, "hole_polaron_mass_m_e": null, "mean_longitudinal_polar_phonon_meV": null}, "ground_state": {"method": "r²SCAN", "program": "dft", "energy_above_hull_meV_per_atom": 30, "magnetic_order": "none"}, "notes_on_the_results": {"notes": ["A vibration at Γ is imaginary, at 79i cm⁻¹, so the crystal would distort. That vibration's kinetic energy is 100% O.", "ε∞ is 2.90. What follows is for the undistorted crystal, and leaves out any vibration that stays imaginary with the long wave's own field. By the others, 1/ε∞ − 1/ε₀, as a mean over directions, is 0.160. The longitudinal polar modes that screen most lie between 31 and 155 meV. One mean stands for them only roughly. Of all this, only ε∞ counts as a value.", "Electrons, at Γ: the conductivity mass is 0.66, and α uses ⟨√m⟩² = 0.72. Summed over the polar modes, α is 1.99, and with a mean phonon of 71 meV the length √(ħ/2mω) is 8.6 Å. The polaron is bound by 145 meV, and its mass is 1.0. With the band's anisotropy, the coupling is taken to add to the polaron's mass as α = 2.25 would in a round band. By direction and band, the masses run from about 0.47 to 2.0 or more, so one mass stands for them only roughly. None of these numbers for the electrons counts as a value, since the crystal would distort.", "Holes, at the zone-boundary point k = (0.5, 0.5, 0): the conductivity mass is 8.7, and α uses ⟨√m⟩² = 13. Summed over the polar modes, α is 8.20, and with a mean phonon of 71 meV the length √(ħ/2mω) is 2.0 Å. The polaron is bound by 713 meV, and its mass is 3000. With the band's anisotropy, the coupling is taken to add to the polaron's mass as α = 12.51 would in a round band. By direction and band, the masses run from about 3.7 to 190 or more, so one mass stands for them only roughly. The polaron's binding and mass are unsure, since so strongly coupled a carrier may well trap itself and hop, which a large polaron's model doesn't describe. Another valley at Γ, 0.09 eV further from the gap, is left out. None of these numbers for the holes counts as a value, since the crystal would distort."]}, "run_times": {"this_property": ["r²SCAN DFPT Γ-point phonons, permittivity and Born charges with their ground state (12 atoms, 96 k-points, further k-points of its own for the field's response): 38 s on 16 vCPUs (AMD EPYC).", "r²SCAN single point with band energies, 2 runs (12 atoms, 63 k-points): 6 s (bands at 105 k-points) and 9 s (bands at 189 k-points) on 16 vCPUs (AMD EPYC).", "r²SCAN single point with band energies, 3 runs (12 atoms, 63 k-points): from 12 s (bands at 10 k-points) to 13 s (bands at 5 k-points) on 4 vCPUs (AMD EPYC), summing to 37 s.", "Together these used 17 vCPU-minutes."]}}